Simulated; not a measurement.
{"series": "IrF2* + H* → IrF* + HF*, on the clean faces of conductors", "what_changes": "the face", "about": "These values are gathered from the members' own records, and the series may have further members that aren't given here. A pair of members is compared in the methods that have both. The methods disagree on it if two put it in opposite orders, each by more than any stated margin, and it's otherwise too close to tell if one is within that margin. Signs are counted likewise. A percentage is null where the mean size is within the margin. Agreement between methods doesn't show that they're right.", "quantities": [{"quantity": "the reaction's energy, in eV", "methods_and_checks": ["Plane-wave PAW DFT. rev-vdW-DF2 made the structures and vibrations, from starts that learned potentials proposed, and r²SCAN+rVV10, optB88-vdW and RPBE are single points on those structures. optB88-vdW is close kin to rev-vdW-DF2, so their agreement shows little, and RPBE has no dispersion, so it binds large fragments too weakly. A star marks what is adsorbed. Each fragment is alone in its cell on a clean face, where a film that grows is crowded and rough. Energies are electronic, with no zero-point energy unless they say so. Against 9 binding energies of H, O and small molecules on Ru, Rh and Ir, derived from measurements, the mean absolute error was 0.33 eV (29% of the mean size) in rev-vdW-DF2, 0.49 (43%) in r²SCAN+rVV10, 0.33 (29%) in optB88-vdW and 0.29 (25%) in RPBE. In rev-vdW-DF2, all of them were too strong. RPBE's error is mostly that of NH₃ and two alkanes, which it binds too weakly or not at all. In rev-vdW-DF2, 7 differences between them of over 0.2 eV (0.61 on average) were 25% off, and 100% had the right sign. So rev-vdW-DF2 missed our pass mark (0.2 eV and 25%, with differences under 50% off and 85% right in sign). Trends between faces are barely tested. No measured case had a halogen, a precursor or a large ligand, or was on Mo or a compound. In all 26 whole reactions that were checked against tabulated enthalpies (of metal halides, carbonyls and RuO₄), all four methods put the way from the gaseous precursor to the film too far uphill, by a mean 1.6 to 1.9 eV a molecule (47% to 57% of the mean size). Their spread doesn't show this error, and how it's shared among the steps is unknown."], "members": [{"member": "Ir(100)", "rev-vdW-DF2": -0.21, "r²SCAN+rVV10": -0.12, "optB88-vdW": -0.2, "RPBE": -0.4}, {"member": "Ir(111)", "rev-vdW-DF2": -0.24, "r²SCAN+rVV10": -0.14, "optB88-vdW": -0.22, "RPBE": -0.41}, {"member": "Ir(211)", "rev-vdW-DF2": 0.04, "r²SCAN+rVV10": 0.27, "optB88-vdW": 0.05, "RPBE": -0.16}, {"member": "IrAl(110)", "rev-vdW-DF2": 0.51, "r²SCAN+rVV10": 0.64, "optB88-vdW": 0.59, "RPBE": 0.31}, {"member": "IrSi(011)", "rev-vdW-DF2": -0.39, "r²SCAN+rVV10": -0.03, "optB88-vdW": -0.5, "RPBE": -0.28}], "agreement": {"margin": 0.05, "all methods but RPBE": {"on_each_member's_sign": {"agree": 3, "disagree": 0, "too_close_to_tell": 2}, "on_each_pair's_order": {"agree": 7, "disagree": 2, "too_close_to_tell": 1}}, "all methods": {"on_each_member's_sign": {"agree": 3, "disagree": 1, "too_close_to_tell": 1}, "on_each_pair's_order": {"agree": 7, "disagree": 2, "too_close_to_tell": 1}}, "r²SCAN+rVV10 against rev-vdW-DF2": {"on_each_member's_sign": {"agree": 3, "disagree": 0, "too_close_to_tell": 2}, "on_each_pair's_order": {"agree": 7, "disagree": 2, "too_close_to_tell": 1}, "mean_difference": 0.182, "mean_absolute_difference_as_percent_of_the_mean_size": 65.5, "mean_absolute_difference_in_changes_between_members_as_percent_of_their_mean_size": 32.2}, "optB88-vdW against rev-vdW-DF2": {"on_each_member's_sign": {"agree": 4, "disagree": 0, "too_close_to_tell": 1}, "on_each_pair's_order": {"agree": 9, "disagree": 0, "too_close_to_tell": 1}, "mean_difference": 0.002, "mean_absolute_difference_as_percent_of_the_mean_size": 16.5, "mean_absolute_difference_in_changes_between_members_as_percent_of_their_mean_size": 18.7}, "RPBE against rev-vdW-DF2": {"on_each_member's_sign": {"agree": 4, "disagree": 0, "too_close_to_tell": 1}, "on_each_pair's_order": {"agree": 7, "disagree": 2, "too_close_to_tell": 1}, "mean_difference": -0.13, "mean_absolute_difference_as_percent_of_the_mean_size": 62.6, "mean_absolute_difference_in_changes_between_members_as_percent_of_their_mean_size": 31.2}}}, {"quantity": "the barrier, as the rise from the reactants to the highest of them, the top and the products, in eV", "methods_and_checks": ["Plane-wave PAW DFT. rev-vdW-DF2 made the structures and vibrations, from starts that learned potentials proposed, and r²SCAN+rVV10, optB88-vdW and RPBE are single points on those structures. optB88-vdW is close kin to rev-vdW-DF2, so their agreement shows little, and RPBE has no dispersion, so it binds large fragments too weakly. A star marks what is adsorbed. Each fragment is alone in its cell on a clean face, where a film that grows is crowded and rough. Energies are electronic, with no zero-point energy unless they say so. Against 15 barriers of small molecules on Ru, Rh, Ir and NiAl, derived from measurements (three are those of functionals that match molecular beams, one of them RPBE), the mean absolute error was 0.41 eV (46% of the mean size) in rev-vdW-DF2, 0.50 (55%) in r²SCAN+rVV10, 0.35 (39%) in optB88-vdW and 0.16 (18%) in RPBE. On average rev-vdW-DF2 put the 7 from the gas 0.56 eV (77%) too low, the 5 splittings on the surface 0.29 eV (31%) too low and the 3 recombinations 0.28 eV (22%) too high. In rev-vdW-DF2, 29 differences between them of over 0.2 eV (0.87 on average) were 58% off, and 86% had the right sign. So rev-vdW-DF2 missed our pass mark (0.2 eV and 25%, with differences under 50% off and 85% right in sign). RPBE met it. Trends between faces are barely tested. No measured case had a halogen, a precursor or a large ligand, or was on Mo or a silicide. In all 26 whole reactions that were checked against tabulated enthalpies (of metal halides, carbonyls and RuO₄), all four methods put the way from the gaseous precursor to the film too far uphill, by a mean 1.6 to 1.9 eV a molecule (47% to 57% of the mean size). Their spread doesn't show this error, and how it's shared among the steps is unknown."], "members": [{"member": "Ir(100)", "rev-vdW-DF2": 0.51, "r²SCAN+rVV10": 0.58, "optB88-vdW": 0.53, "RPBE": 0.53}, {"member": "Ir(111)", "rev-vdW-DF2": 0.29, "r²SCAN+rVV10": 0.38, "optB88-vdW": 0.32, "RPBE": 0.4}, {"member": "Ir(211)", "rev-vdW-DF2": 0.66, "r²SCAN+rVV10": 0.89, "optB88-vdW": 0.66, "RPBE": 0.64}, {"member": "IrAl(110)", "rev-vdW-DF2": 1.31, "r²SCAN+rVV10": 1.48, "optB88-vdW": 1.4, "RPBE": 1.17}, {"member": "IrSi(011)", "note": "The Ir–F distance is already 2.65 Å in the minimum before this saddle, which is past what counts as a bond. ", "r²SCAN+rVV10": 0.32, "optB88-vdW": 0.07, "RPBE": 0.19}]}]}